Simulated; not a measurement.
{"formula": "RbLiS", "space_group": "P4/nmm", "property": "spin–orbit splittings at the band edges", "method": {"name": "r²SCAN with spin–orbit coupling", "program": "dft", "known_error": "In our tests on 11 semiconductors with no atom heavier than tellurium, r²SCAN's split-off energies were typically 5% under the measured ones (in Carrier and Wei, arXiv:cond-mat/0403409), while its gaps are usually too narrow, and its spin splittings have had only one test against measurement (Sakano et al., arXiv:1205.3005)."}, "notes": ["The bands, and so the gap, were made self-consistent with spin–orbit coupling, with no atom moved.", "The crystal has an inversion, which with time reversal keeps every level twofold, so no band's spins are split.", "The remaining notes are on the crystal's structure and ground state.", "The gap in r²SCAN is typically 20 to 30% too narrow, by our tests."], "caution": "The crystal's structure or ground state is in some doubt; see the notes after the results.", "values": {"r²SCAN_gap_without_the_coupling_eV": 3.42, "r²SCAN_gap_with_the_coupling_eV": 3.39, "valence_top_at": "Z", "conduction_bottom_at": "Γ", "valence_spin_splitting_meV": 0, "valence_spin_splitting_coefficient_α_eV_Å": 0, "conduction_spin_splitting_meV": 0, "conduction_spin_splitting_coefficient_α_eV_Å": 0}, "structure": {"origin_choice": 2, "cell": {"a": 4.41, "c": 7.266}, "sites": [["Rb", "2c", 0.25, 0.25, 0.3407], ["Li", "2a", 0.75, 0.25, 0], ["S", "2c", 0.25, 0.25, 0.8247]], "relaxed_in": "r²SCAN", "starting_structure": "a measured one from the Crystallography Open Database"}, "ground_state": {"method": "r²SCAN", "program": "dft", "energy_above_hull_meV_per_atom": 0, "magnetic_order": "none"}, "notes_on_the_results": {"notes": ["Without the coupling, neither edge is a threefold level that lies clear of the other bands, so no split-off energy is given.", "The remaining notes are on the crystal's structure and ground state.", "Learned potentials relaxed some other structures of this formula and put them higher, and DFT didn't calculate them, so one may still be lower."]}, "run_times": {"this_property": ["r²SCAN+SOC single point with band energies (6 atoms, 64 k-points, with a search for the band edges over many further k-points): 8 s on 16 vCPUs (AMD EPYC)."]}}